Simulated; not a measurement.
{"subject": "A step of wet etching: the Si–Ge bond of SiH(GeH₃)(OH)–GeH₃, attacked in water by H₂O₂ with HF, as an oxidant, with 3 further water molecules", "context": "The cluster is a free molecule that stands for one site of SiGe, with no lattice to hold it. The etchant is met in mixtures of HF and H₂O₂. Clusters and etchants are crossed systematically, so this needn't be a workable etch, and one step's rate isn't a film's etch rate.", "cluster_smiles": "O[SiH:1]([GeH3])[GeH3:2]", "etchant_smiles": "[OH:3][OH:4].F", "numbered_atoms": "1 is the centre, 2 leaves it, and 3 or an atom like it attacks, and parts from 4. Protons on N, O, S and halogens are free to move, so the names are of the starting forms.", "total_charge": 0, "method": {"search": "A learned potential (OrbMol-v2), with a correction for the solvent that we fitted to DFT, searched at random for the complexes, intermediates and saddles, with protons passing directly or by way of the other molecules. It kept only paths on which the named etchant breaks the named bond, though a water may bind the centre too, and which leave the cluster's other bonds whole. So an attack by another of the molecules, on another bond or on a capping group may be faster. Most of that search ran on a quicker network that we taught to copy the potential, which then refined the lowest. All structures are closed shells, so no path by way of radicals, or of the solid's own electrons and holes, was searched.", "structures_and_vibrations": "B3LYP-D4 in PySCF, in a C-PCM continuum of water with SMD's radii (but at least 2 Å for metals), then converged the lowest candidates, followed each saddle downhill to both its ends by relaxations in short steps, and gave the vibrations, by differences of its forces. Its basis is def2-SVP on H to F, and def2-TZVP on heavier atoms without the main groups' f functions, with diffuse functions on N, chalcogens and halogens. Every structure, vibration and energy here is from DFT or beyond. ", "energies": "Final energies are single points by PySCF, in the def2-TZVPD basis with density fitting, in SMD's continuum of water at 25 °C, with SMD18's radii for Br and I and at least 2 Å for each metal. Elements past Kr have def2's scalar-relativistic core potentials, and there is no other relativity, no spin–orbit coupling and no counterpoise correction. The second continuum is C-PCM, with 1.2 times the van der Waals radii (1.32 Å for H, and at least 2.4 Å for metals) and no surface tensions. The values in a vacuum are on the same structures. There most ions with two or more negative charges don't bind their last electrons, which only the basis holds in. CCSD(T) is a composite estimate of its basis limit in a vacuum, with ωB97M-V's solvation energy added: Hartree–Fock in quadruple zeta, MP2's correlation extrapolated from triple and quadruple zeta (both by PySCF), and Psi4's DLPNO-CCSD(T) less its local MP2 in triple zeta, with its normal cut-offs, but for a tight one on pairs and looser ones on triples. The bases are jun-cc-pV(n+d)Z for H, B to F and Al to Cl, cc-pwCVnZ for the d block, and aug-cc-pwCVnZ less its highest diffuse shell for the heavier p block, with core potentials from Cu on. The d block's outer cores and the heavier p block's d shells are correlated, and other cores are frozen. On 14 small reactions of ours, the local approximation was 0.014 eV (0.6% of their mean size) from canonical CCSD(T) on average, and at most 0.04 eV (3%), and bound every complex a little too weakly.", "charges_and_bond_orders": "Charges, Wiberg's bond orders (both in intrinsic atomic orbitals) and frontier levels are ωB97M-V's in SMD. Atoms are numbered by their lines in that point's own structure, and angles are in degrees.", "free_energies": "A free energy adds to each method's energy the zero-point and thermal terms of a rigid rotor and harmonic oscillator, with Grimme's free-rotor entropy for soft modes, at 1 mol/L. Each state is the lowest arrangement that was found for it, with no symmetry number or entropy of conformers, so values are for one bond. Changes of conformer and of hydrogen bonds, the moves of protons away from an intermediate's centre or within the reactants' and products' complexes, and a metal's uptake of water are all taken to be fast.", "barriers_and_rates": "The barrier is the largest rise in free energy along the path, from the separate reactants, their complex, or any intermediate that is reached before that rise's top. B3LYP-D4, with estimated thermal terms, judges which minima off the path are so reached. But where such a minimum seemed deep enough to raise the barrier, and its way in lay within about 30 kJ/mol of that top, ωB97M-V at 25 °C settles it for all methods. Every method's barrier is along the path that is lowest by ωB97M-V, which needn't be its own lowest. Rates are Eyring's, with no tunnelling or recrossing. The continuum is that of pure water at 25 °C at every temperature, which is a rough stand-in for a hot or concentrated bath, and its own entropy is counted in the energy. Bringing molecules together costs a gas's entropy here, so a barrier from the separate reactants probably grows too fast with temperature, by roughly 15 kJ/mol in 100 K, and these rates give no reliable activation energy."}, "known_errors": "These calculations missed their check against measurements, in every method. On 31 measured rates of molecules in water, ωB97M-V's barriers are 13 kJ/mol (17%) off on average, which is over a hundredfold in rate. It orders 49 of 53 clearly different pairs of molecules' rates rightly, but its differences are about as far off as the measured ones are large. Against 19 etch rates of Si, Ge and their compounds, each taken as one site's barrier, it's 27 kJ/mol (30%) off, and orders only 16 of 21 clear pairs rightly, so it doesn't predict selectivities. Its 22 activation energies are 30 kJ/mol (51%) too low on average. No molecule tested an oxidation, fluoride's attack on Si, or any bond of Si or Ge but Si–O, and nothing tested HfO₂, ZrO₂, a low-k film or any III–V compound but AlN. For bonds of Ge, ωB97M-V rightly makes SiGe slower than Si in TMAH, but with a barrier 40 kJ/mol (46%) too high. That of Ge in H₂O₂ is 57 (83%) too high, which wrongly makes it slower than Si there, though it really etches far faster. In our oxidations by peroxides, ωB97M-V is on average 14 kJ/mol (about 12% of the barrier) above CCSD(T) at 100 highest saddles whose O–O is over 1.7 Å, by up to 49, but on average level with it at 292 shorter ones. So a barrier with a long O–O is probably too high, and its choice between two mechanisms with unlike O–O lengths is unreliable. The products' complex is the lowest oxidised form that was found, which may lie further steps beyond the last saddle. In our own tests, three new searches in place of the one, with an earlier and less thorough way of following them up, moved 102 barriers by 4 kJ/mol (6%) on average, 13 of them by over 10, and by at most 26. Converging and vibrating the structures again in a triple-zeta basis on every atom moved 21 smaller cases' barriers by 1.2 kJ/mol (1.4%) on average, and by at most 4. The forces leave out the grid's response. Adding it, on a finer grid, moved 34 structures' free energies by 0.3 kJ/mol on average (0.4% of a typical barrier), and by at most 3.", "separate_reactants": {"about": "The zero of every level is the cluster alone at 1 mol/L, and the etchant together with its waters at 1 mol/L, each in the continuum. That leaves out the coming together of HF and H₂O₂ from a dilute bath, whose free energy is +10 kJ/mol by ωB97M-V at 1 mol/L, from three waters round each.", "cluster": {"centre": "Si2", "centre's_charge": 0.78, "centre's_neighbours": [{"atoms": "Si2–Ge4", "group": "GeH₃, which leaves", "length_ang": 2.397, "bond_order": 0.95, "charge": 0.18}, {"atoms": "Si2–O1", "group": "OH", "length_ang": 1.675, "bond_order": 0.74, "charge": -0.91, "hydrogen_bonds_accepted": 0, "angle_from_the_leaving_atom": 111}, {"atoms": "Si2–Ge3", "group": "GeH₃", "length_ang": 2.397, "bond_order": 0.95, "charge": 0.18, "angle_from_the_leaving_atom": 110}, {"atoms": "Si2–H6", "group": "H", "length_ang": 1.485, "bond_order": 0.93, "charge": -0.14, "angle_from_the_leaving_atom": 110}], "highest_filled_eV": -9.087, "lowest_empty_eV": 0.9}, "etchant_with_its_waters": {"molecules": "H₂O₂ + HF + 3 H₂O", "highest_filled_eV": -10.851}}, "mechanism": "oxidation in several steps", "lowest_path_found": [{"point": "the reactants' complex", "molecules": "Ge₂SiH₈O + H₂O₂ + F⁻ + H₃O⁺ + 2 H₂O", "free_energy_at_25_C_kJ_per_mol": {"ωB97M-V": 20.3, "PBE0-D3(BJ)": 12.5, "r²SCAN-D4": 10.5, "LC-ωPBE-D3(BJ)": 15.6}, "energy_without_thermal_terms_by_ωB97M-V_kJ_per_mol": -36.2, "centre": "Si2", "centre's_charge": 0.76, "centre's_neighbours": [{"atoms": "Si2–Ge4", "group": "GeH₃, which leaves", "length_ang": 2.394, "bond_order": 0.96, "charge": 0.18}, {"atoms": "Si2–O1", "group": "OH", "length_ang": 1.669, "bond_order": 0.74, "charge": -0.89, "hydrogen_bonds_accepted": 1, "angle_from_the_leaving_atom": 112}, {"atoms": "Si2–Ge3", "group": "GeH₃", "length_ang": 2.391, "bond_order": 0.97, "charge": 0.2, "angle_from_the_leaving_atom": 111}, {"atoms": "Si2–H12", "group": "H", "length_ang": 1.491, "bond_order": 0.9, "charge": -0.16, "angle_from_the_leaving_atom": 108}]}, {"point": "saddle 1", "what": "Between the two ends of its descents, Si2–O6 forms, H20 moves from O6 to F7, H21 moves from O10 to O9, H22 moves from F7 to O8, H24 moves from O9 to O1 and H26 moves from O8 to O10.", "unstable_mode_per_cm": "166i", "that_mode_mostly_changes": ["O1–H24", "F7–H20", "O6–H20", "Si2–O6", "O9–H24", "O10–H21"], "free_energy_at_25_C_kJ_per_mol": {"ωB97M-V": 67.4, "PBE0-D3(BJ)": 62.9, "r²SCAN-D4": 57.8, "LC-ωPBE-D3(BJ)": 61.5, "ωB97M-V in C-PCM": 75.2}, "energy_without_thermal_terms_by_ωB97M-V_kJ_per_mol": 17.9, "centre": "Si2", "centre's_charge": 0.72, "centre's_neighbours": [{"atoms": "Si2–Ge4", "group": "GeH₃, which leaves", "length_ang": 2.395, "bond_order": 0.96, "charge": 0.19}, {"atoms": "Si2–O1", "group": "OH", "length_ang": 1.814, "bond_order": 0.51, "charge": -0.83, "hydrogen_bonds_accepted": 1, "angle_from_the_leaving_atom": 92}, {"atoms": "Si2–Ge3", "group": "GeH₃", "length_ang": 2.394, "bond_order": 0.96, "charge": 0.21, "angle_from_the_leaving_atom": 118}, {"atoms": "Si2–O6", "group": "OH(O)", "length_ang": 2.081, "bond_order": 0.31, "charge": -0.44, "hydrogen_bonds_accepted": 0, "angle_from_the_leaving_atom": 90}, {"atoms": "Si2–H12", "group": "H", "length_ang": 1.484, "bond_order": 0.89, "charge": -0.16, "angle_from_the_leaving_atom": 120}], "other_changing_bonds": [{"atoms": "O1–H24", "length_ang": 1.353, "bond_order": 0.3}, {"atoms": "O6–H20", "length_ang": 1.172, "bond_order": 0.46}, {"atoms": "F7–H20", "length_ang": 1.176, "bond_order": 0.37}, {"atoms": "F7–H22", "length_ang": 1.652, "bond_order": 0.11}, {"atoms": "O9–H21", "length_ang": 1.046, "bond_order": 0.61}, {"atoms": "O9–H24", "length_ang": 1.101, "bond_order": 0.54}, {"atoms": "O10–H21", "length_ang": 1.479, "bond_order": 0.22}]}, {"point": "intermediate 1", "what": "an adduct", "molecules": "Ge₂SiH₁₀O₃ + HF + 3 H₂O", "free_energy_at_25_C_kJ_per_mol": {"ωB97M-V": 42.1, "PBE0-D3(BJ)": 47.7, "r²SCAN-D4": 47.5, "LC-ωPBE-D3(BJ)": 43.7, "ωB97M-V in C-PCM": 41.5}, "energy_without_thermal_terms_by_ωB97M-V_kJ_per_mol": -9.3, "centre": "Si2", "centre's_charge": 0.69, "centre's_neighbours": [{"atoms": "Si2–Ge4", "group": "GeH₃, which leaves", "length_ang": 2.392, "bond_order": 0.96, "charge": 0.21}, {"atoms": "Si2–O1", "group": "OH₂", "length_ang": 2.264, "bond_order": 0.23, "charge": -0.74, "hydrogen_bonds_accepted": 0, "angle_from_the_leaving_atom": 83}, {"atoms": "Si2–Ge3", "group": "GeH₃", "length_ang": 2.392, "bond_order": 0.97, "charge": 0.23, "angle_from_the_leaving_atom": 118}, {"atoms": "Si2–O6", "group": "O(O)", "length_ang": 1.81, "bond_order": 0.52, "charge": -0.48, "hydrogen_bonds_accepted": 1, "angle_from_the_leaving_atom": 100}, {"atoms": "Si2–H12", "group": "H", "length_ang": 1.479, "bond_order": 0.92, "charge": -0.13, "angle_from_the_leaving_atom": 119}]}, {"point": "saddle 2", "what": "Between the two ends of its descents, Ge4–O5 forms, Si2–Ge4 breaks, O5–O6 breaks, H11 moves from O1 to O9, H21 moves from F7 to O6 and H24 moves from O9 to F7.", "unstable_mode_per_cm": "457i", "that_mode_mostly_changes": ["O5–O6", "Ge4–O5"], "free_energy_at_25_C_kJ_per_mol": {"ωB97M-V": 86.3, "PBE0-D3(BJ)": 77.5, "r²SCAN-D4": 48.4, "LC-ωPBE-D3(BJ)": 105.7, "ωB97M-V in C-PCM": 80.6}, "energy_without_thermal_terms_by_ωB97M-V_kJ_per_mol": 37.7, "centre": "Si2", "centre's_charge": 0.92, "centre's_neighbours": [{"atoms": "Si2–Ge4", "group": "GeH₃, which leaves", "length_ang": 2.531, "bond_order": 0.66, "charge": 0.13}, {"atoms": "Si2–O1", "group": "OH₂", "length_ang": 1.874, "bond_order": 0.42, "charge": -0.71, "hydrogen_bonds_accepted": 0, "angle_from_the_leaving_atom": 168}, {"atoms": "Si2–Ge3", "group": "GeH₃", "length_ang": 2.399, "bond_order": 0.92, "charge": 0.16, "angle_from_the_leaving_atom": 96}, {"atoms": "Si2–O5", "group": "O(O)", "length_ang": 1.709, "bond_order": 0.67, "charge": -0.56, "hydrogen_bonds_accepted": 0, "angle_from_the_leaving_atom": 73}, {"atoms": "Si2–H12", "group": "H", "length_ang": 1.488, "bond_order": 0.87, "charge": -0.18, "angle_from_the_leaving_atom": 94}], "other_changing_bonds": [{"atoms": "Ge4–O5", "length_ang": 2.61, "bond_order": 0.14}, {"atoms": "O5–O6", "length_ang": 1.606, "bond_order": 0.81}, {"atoms": "O6–H21", "length_ang": 1.386, "bond_order": 0.26}, {"atoms": "F7–H21", "length_ang": 1.019, "bond_order": 0.55}]}, {"point": "the products' complex", "molecules": "Ge₂SiH₈O₂ + HF + 4 H₂O", "free_energy_at_25_C_kJ_per_mol": {"ωB97M-V": -448.1, "PBE0-D3(BJ)": -433.8, "r²SCAN-D4": -442.4, "LC-ωPBE-D3(BJ)": -446.2, "ωB97M-V in C-PCM": -439.3}, "energy_without_thermal_terms_by_ωB97M-V_kJ_per_mol": -502.9, "centre": "Si2", "centre's_charge": 1.23, "centre's_neighbours": [{"atoms": "Si2–Ge4", "group": "GeH₃(O), which leaves", "length_ang": 3.188, "bond_order": 0, "charge": 0.82}, {"atoms": "Si2–O1", "group": "OH", "length_ang": 1.654, "bond_order": 0.75, "charge": -0.9, "hydrogen_bonds_accepted": 1}, {"atoms": "Si2–Ge3", "group": "GeH₃", "length_ang": 2.385, "bond_order": 0.94, "charge": 0.17}, {"atoms": "Si2–O5", "group": "O(Ge)", "length_ang": 1.647, "bond_order": 0.76, "charge": -0.96, "hydrogen_bonds_accepted": 1}, {"atoms": "Si2–H12", "group": "H", "length_ang": 1.487, "bond_order": 0.86, "charge": -0.2}]}], "barrier": {"at_25_C_kJ_per_mol": {"ωB97M-V": 86.3, "PBE0-D3(BJ)": 77.5, "r²SCAN-D4": 57.8, "LC-ωPBE-D3(BJ)": 105.7, "ωB97M-V in C-PCM": 80.6}, "range_over_the_methods_kJ_per_mol": 47.9, "that_range_as_percent_of_ωB97M-V's_barrier": 55, "by_ωB97M-V_it_runs": "from the separate reactants to saddle 2", "its_parts_by_ωB97M-V_kJ_per_mol": {"energy_in_a_vacuum": 26.7, "the_continuum": 11.0, "zero_point_energy": -3.0, "thermal_enthalpy": 2.7, "minus_T_times_entropy": 48.9}, "the_same_rise_by_the_structures'_B3LYP-D4_kJ_per_mol": 73.8}, "rates": [{"celsius": 25, "barrier_by_ωB97M-V_kJ_per_mol": 86.3, "log10_of_the_rate_per_second_with_1_mol_per_L_of_etchant_with_its_parts_together": {"ωB97M-V": -2.3, "PBE0-D3(BJ)": -0.8, "r²SCAN-D4": 2.7, "LC-ωPBE-D3(BJ)": -5.7, "ωB97M-V in C-PCM": -1.3}}, {"celsius": 80, "barrier_by_ωB97M-V_kJ_per_mol": 95.9, "log10_of_the_rate_per_second_with_1_mol_per_L_of_etchant_with_its_parts_together": {"ωB97M-V": -1.3, "PBE0-D3(BJ)": 0.0, "r²SCAN-D4": 2.7, "LC-ωPBE-D3(BJ)": -4.2, "ωB97M-V in C-PCM": -0.5}}], "net_reaction": {"about": "That bond's reaction with the neutral reagent, between separate molecules in the continuum with no explicit water, each at 1 mol/L but for water, which is pure. The path's own products may differ from these, as by taking up water. Against eight measured equilibria, ωB97M-V's net reactions are 28 kJ/mol (109%) too favourable for the four in which HF replaces a borate's OH, and 6 (47%) off on average for the rest.", "smiles": "OO + O[SiH]([GeH3])[GeH3] >> O + O[SiH]([GeH3])[O][GeH3]", "free_energy_at_25_C_kJ_per_mol": {"ωB97M-V": -455.6, "PBE0-D3(BJ)": -433.3, "r²SCAN-D4": -444.5, "LC-ωPBE-D3(BJ)": -449.2, "CCSD(T)": -461.8, "ωB97M-V in C-PCM": -452.2}, "energy_without_thermal_terms_by_ωB97M-V_kJ_per_mol": -470.1}, "other_saddles_or_held_points": {"about": "These are the structures' own B3LYP-D4 energies, with no thermal terms, above the reactants' complex. None is on the paths above.", "list": [{"between": ["the reactants' complex", "an adduct"], "is_a_saddle": true, "energy_kJ_per_mol": 60.9, "changing_bonds_ang": ["Si–O 2.03", "O–H 1.25", "F–H 1.11"]}, {"between": ["the products' complex", "an adduct"], "is_a_saddle": true, "energy_kJ_per_mol": 83.3, "changing_bonds_ang": ["O–H 1.47", "Si–Ge 2.54", "Ge–O 2.63", "O–O 1.63", "O–H 1.05"]}]}, "starts_in_the_search": 7959, "series": ["Si(GeH₃)–GeH₃, with H or OH on the centre, in which what changes is the number of OH groups on the centre", "SiH(GeH₃)(OH)–GeH₃ with each etchant"], "structures_ang": {"the separate cluster": ["O -0.888 0.195 2.021", "Si 0.234 -0.151 0.826", "Ge 0.859 1.815 -0.393", "Ge -0.575 -1.838 -0.672", "H -1.759 0.521 1.744", "H 1.406 -0.667 1.578", "H 1.937 1.473 -1.443", "H 1.424 2.909 0.540", "H -0.359 2.405 -1.136", "H -1.830 -1.343 -1.421", "H -0.950 -3.135 0.079", "H 0.502 -2.183 -1.724"], "the reactants' complex": ["O -0.198 0.958 1.111", "Si 0.331 2.129 0.046", "Ge -1.412 2.499 -1.549", "Ge 2.363 1.497 -1.052", "O -2.339 -1.493 0.659", "O -2.636 -0.161 1.124", "F 1.317 -1.007 1.859", "O -0.612 -1.525 -1.446", "O 1.569 -2.053 -0.252", "O -0.849 -2.352 2.688", "H 0.426 0.249 1.431", "H 0.577 3.392 0.799", "H -1.055 3.691 -2.462", "H -2.761 2.804 -0.863", "H -1.605 1.257 -2.445", "H 2.939 2.714 -1.807", "H 2.121 0.372 -2.078", "H 3.427 1.006 -0.047", "H -1.832 -1.895 1.427", "H -1.748 0.291 1.089", "H 0.710 -1.815 -0.781", "H -0.621 -0.661 -1.887", "H -1.277 -1.457 -0.712", "H 2.322 -1.670 -0.736", "H 1.494 -1.558 0.739", "H -0.655 -3.302 2.688", "H 0.004 -1.911 2.456"], "saddle 1": ["O 0.108 -1.240 1.680", "Si -0.836 -0.572 0.282", "Ge -2.745 -1.994 0.533", "Ge 0.863 -1.230 -1.274", "O -2.325 -0.363 -2.350", "O -1.863 0.417 -1.233", "F -0.814 2.342 -2.075", "O 1.680 2.453 -1.204", "O 2.235 -0.136 2.203", "O 1.945 2.260 1.460", "H -0.394 -1.384 2.499", "H -0.884 0.824 0.784", "H -2.636 -3.243 -0.369", "H -2.838 -2.504 1.992", "H -4.076 -1.290 0.194", "H 2.223 -0.575 -0.951", "H 0.515 -0.855 -2.735", "H 1.071 -2.760 -1.232", "H -1.502 -0.619 -2.810", "H -1.351 1.376 -1.672", "H 2.124 0.862 1.910", "H 0.746 2.402 -1.536", "H 2.123 1.680 -1.586", "H 1.283 -0.651 2.003", "H 2.398 -0.147 3.162", "H 1.811 2.324 0.471", "H 1.139 2.627 1.854"], "intermediate 1": ["O -0.084 -1.922 1.303", "Si -1.022 -0.428 -0.116", "Ge -2.841 -1.980 -0.156", "Ge 0.907 -0.911 -1.446", "O -2.052 0.436 -2.438", "O -1.765 0.898 -1.099", "F -0.719 3.082 -1.335", "O 1.902 2.630 -0.532", "O 2.078 -0.887 2.442", "O 1.814 1.783 2.072", "H -0.666 -2.191 2.032", "H -0.883 0.496 1.031", "H -2.482 -3.218 -1.004", "H -3.175 -2.470 1.270", "H -4.109 -1.335 -0.755", "H 1.060 0.109 -2.594", "H 0.791 -2.318 -2.068", "H 2.200 -0.876 -0.606", "H -3.028 0.416 -2.438", "H -1.161 2.184 -1.242", "H 2.872 -1.182 1.971", "H 0.994 2.805 -0.855", "H 2.250 1.951 -1.129", "H 0.740 -1.553 1.742", "H 2.034 0.094 2.288", "H 2.485 2.310 2.532", "H 1.857 2.078 1.128"], "saddle 2": ["O -1.451 0.203 0.806", "Si 0.147 -0.737 1.080", "Ge -0.659 -2.698 -0.044", "Ge 2.538 -1.539 1.302", "O 1.129 0.394 0.256", "O 0.405 1.622 -0.484", "F 0.942 3.592 0.766", "O 0.344 0.498 -2.956", "O -1.463 2.589 1.907", "O -2.143 0.210 -1.708", "H -1.478 1.132 1.208", "H -0.082 -0.658 2.548", "H -0.118 -3.975 0.637", "H -2.199 -2.817 -0.112", "H -0.130 -2.704 -1.497", "H 3.537 -0.557 1.972", "H 2.509 -2.791 2.233", "H 3.221 -2.015 -0.008", "H 0.871 -0.310 -3.066", "H 0.579 1.375 -1.425", "H 0.799 2.778 0.170", "H 0.397 0.958 -3.808", "H -1.754 0.261 -0.161", "H -0.637 3.057 1.669", "H -1.451 2.528 2.875", "H -2.543 -0.645 -1.931", "H -1.308 0.251 -2.229"], "the products' complex": ["O -1.650 -0.476 -0.536", "Si -0.725 -1.596 0.253", "Ge -1.207 -1.371 2.579", "Ge 2.021 -1.709 -1.363", "O 0.881 -1.310 0.021", "O -0.808 0.276 -2.942", "F 0.805 2.282 -2.151", "O -2.038 1.965 0.662", "O 0.513 2.656 0.169", "O 1.911 0.781 1.493", "H -1.987 1.064 0.259", "H -1.034 -2.948 -0.283", "H -2.718 -1.522 2.855", "H -0.461 -2.443 3.399", "H -0.764 0.016 3.090", "H 2.682 -0.375 -1.721", "H 3.005 -2.737 -0.793", "H 1.143 -2.275 -2.489", "H -0.438 2.452 0.393", "H -0.256 -0.424 -3.325", "H -0.180 1.000 -2.711", "H -2.184 1.807 1.607", "H -1.383 -0.229 -1.471", "H 0.677 2.446 -1.092", "H 1.053 1.992 0.683", "H 1.579 -0.019 1.021", "H 1.562 0.698 2.394"]}, "run_times": ["search by a learned potential (OrbMol-v2) plus a model of solvation (27 atoms): 843 s on 32 vCPUs (AMD EPYC).", "convergence of saddles, with the descents to their ends, by B3LYP-D4 in C-PCM water, in PySCF, 4 runs (27 atoms): 732 to 969 s each on 8 vCPUs (AMD EPYC, Intel Xeon).", "relaxation of the lowest candidates by B3LYP-D4 in C-PCM water, in PySCF, 4 runs (27 atoms): 171 to 742 s each on 8 vCPUs (AMD EPYC, Intel Xeon).", "vibrations by B3LYP-D4 in C-PCM water, in PySCF, 5 runs (27 atoms): 499 to 640 s each on 32 vCPUs (AMD EPYC, Intel Xeon).", "def2-TZVPD single points in PySCF, in four functionals in SMD water, and in ωB97M-V also in C-PCM and a vacuum, 12 runs (3 to 27 atoms): 18 to 1,589 s each on 4 vCPUs (AMD EPYC, Intel Xeon).", "search by a learned potential (OrbMol-v2) plus a model of solvation, 3 runs (12 to 15 atoms): 19 to 381 s each on 16 vCPUs (AMD EPYC).", "relaxation of the lowest candidates by B3LYP-D4 in C-PCM water, in PySCF, 5 runs (3 to 15 atoms): 17 to 210 s each on 4 vCPUs (AMD EPYC).", "vibrations by B3LYP-D4 in C-PCM water, in PySCF, 4 runs (3 to 15 atoms): 7 to 336 s each on 4 vCPUs (AMD EPYC).", "search by a learned potential (OrbMol-v2) plus a model of solvation, 2 runs (3 to 4 atoms): 10 to 60 s each on 4 vCPUs (AMD EPYC).", "vibrations by B3LYP-D4 in C-PCM water, in PySCF (13 atoms): 136 s on 16 vCPUs (AMD EPYC)."]}